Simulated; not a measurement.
{"formula": "YbS", "space_group": "Fm-3m", "property": "the elastic constants, and the bulk, shear and Young's moduli", "method": {"name": "small strains, starting from the crystal as relaxed in PBEsol", "program": "our DFT code", "run_in": "PBEsol", "as_run": ["Our DFT code strained the relaxed crystal, in PBEsol."], "in_general": "The cell is strained slightly along each independent direction, its atoms are relaxed, and the elastic constants are read from the stresses, in the ground state's own method and magnetic order. The moduli are Hill's means for a dense polycrystal at 0 K. They say how a perfect crystal gives at first, and nothing of when it yields or breaks. Our DFT code, VASP or ABINIT gives the forces and stresses, and our own scripts fit the constants to them. Outside our DFT code they also relax the atoms, and they correct VASP's stress for its cutoff."}, "notes": ["Our DFT code strained the relaxed crystal, in PBEsol."], "structure": {"cell": {"a": 5.465}, "sites": [["Yb", "4a", 0, 0, 0], ["S", "4b", 0.5, 0.5, 0.5]], "relaxed_in": "PBEsol", "starting_structure": "a measured one from the Crystallography Open Database"}, "values": {"bulk_modulus_in_GPa": 72, "shear_modulus_in_GPa": 57, "Young's_modulus_in_GPa": 136}, "notes_on_the_results": {"notes": ["Elastic constants in GPa (atoms relaxed under strains of about 2%): C₁₁ = 196, C₁₂ = 10.0, C₄₄ = 41.2.", "A polycrystal, by Hill's mean: bulk modulus 71.8 GPa, shear modulus 57.4 GPa, Young's modulus 136 GPa, Poisson's ratio 0.18."]}, "run_times": {"this_calculation": ["Our DFT code, PBEsol relaxation in a fixed cell for the elastic constants, 2 runs (2 atoms, 21×21×21 k-mesh, 1 step): 5 to 22 s each on 16 vCPUs (Intel Xeon)."]}}